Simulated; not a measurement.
{"formula": "YRh2", "space_group": "Fd-3m", "property": "surface energy and work function", "of": {"face": "(1 1 1)", "terminations": ["Rh, with Y at 0.54 Å beneath it as cut", "Y, with 3 Rh at 1.62 Å beneath it as cut"]}, "method": {"name": "r²SCAN on a slab", "program": "dft", "known_error": "In our r²SCAN tests, work functions were 0.2 eV too low on average and up to 0.7 (37 faces of 16 crystals), and five elements' mean surface energies within 21% of measurement; compounds' are untested."}, "notes": ["The surface stress is rough: in our test on one face of a metal, it went from 0.8 to 1.9 N/m with the mesh and the thickness.", "The cut breaks 37.0 Y–Rh (3.11 Å), 12.3 Rh–Rh (2.65 Å) and 12.3 Y–Y (3.25 Å) bonds per nm², for the two new faces together.", "The slab's two sides differ, so its energy and stress are their means, and any pair of numbers is in the order of the terminations.", "The slab is bare and stoichiometric. A learned potential (PET-OMat) chose its cut and starting positions, from which r²SCAN relaxed it, with its middle held. A reconstruction may have been missed, and no other thickness was tried."], "values": {"mean_surface_energy_J_per_m2": 1.98, "work_function_eV": [3.25, 2.28], "mean_tensile_surface_stress_averaged_over_directions_N_per_m": 3.1, "outer_atoms_move_out_from_slab_middle_A": [{"Rh": -0.1}, {"Y": -0.25}]}, "structure": {"origin_choice": 2, "cell": {"a": 7.499}, "sites": [["Y", "8a", 0.125, 0.125, 0.125], ["Rh", "16d", 0.5, 0.5, 0.5]], "relaxed_in": "r²SCAN", "starting_structure": "a measured one from the Crystallography Open Database", "slab": {"atoms": 24, "thickness_A": 17.3, "surface_cell": {"a": 5.3, "b": 5.3, "gamma": 120.0}}}, "ground_state": {"method": "r²SCAN", "program": "dft", "energy_above_hull_meV_per_atom": 0, "magnetic_order": "none"}, "notes_on_the_results": {"notes": ["Another cut of this face gives 1.95 J/m², as the mean of its two sides.", "Another cut of this face gives 1.95 J/m²."]}, "run_times": {"this_property": ["The learned potential PET-OMat, first guess at the structure, which DFT may not use (6 atoms): 15 s on 4 vCPUs (AMD EPYC).", "The learned potential PET-OMat, screening and relaxations of candidate slabs, 4 runs (at most 112 atoms): from 44 s (1 face) to 3.5 min (7 faces) on 16 vCPUs (AMD EPYC), summing to 5.7 min.", "r²SCAN relaxation in a fixed cell, 2 runs (cell with vacuum, 4 steps): 69 s (24 atoms, 49 k-points) and 3.7 min (30 atoms, 35 k-points) on 4 vCPUs (Intel Xeon 6975P-C).", "r²SCAN relaxation in a fixed cell (48 atoms, 28 k-points, cell with vacuum, 6 steps): 7 s on one H100 GPU.", "r²SCAN relaxation in a fixed cell, 5 runs (cell with vacuum): from 29 s (24 atoms, 49 k-points, 5 steps) to 89 s (48 atoms, 28 k-points, 5 steps) on 16 vCPUs (AMD EPYC), summing to 4.8 min.", "r²SCAN single point, 7 runs: from 40 s (6 atoms, 2,178 k-points) to 8.0 min (30 atoms, 88 k-points, cell with vacuum) on 4 vCPUs, summing to 17 min.", "r²SCAN single point, 2 runs (48 atoms, cell with vacuum): 5 s (64 k-points) and 6 s (66 k-points) on one H100 GPU.", "r²SCAN single point, 5 runs: from 38 s (24 atoms, 121 k-points, cell with vacuum) to 81 s (48 atoms, 66 k-points, cell with vacuum) on 16 vCPUs (AMD EPYC), summing to 5.1 min.", "Together these used 5.7 vCPU-hours and 18 s of an H100.", "These runs were for 8 cuts of its faces together."]}}